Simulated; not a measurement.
{"formula": "K2La2SnS6", "space_group": "C2/m", "property": "orbital make-up of the electronic states", "method": {"name": "r²SCAN+rVV10, with Löwdin's projections of the states", "program": "our DFT code", "known_error": "In our tests on 61 crystals, our DFT code and VASP agreed within 0.05 eV on a centre and 1 point on a share nine times in ten, but another choice of orbitals often changes a share by 10 to 60% of itself, and typically moves a centre by 0.1 eV, or by 0.3 for an early metal's d and 0.7 for a metal's p."}, "notes": ["Our DFT code projects the states on free atoms' orbitals, made orthogonal by Löwdin's method, and our own script averages over energy, so counts and shares are approximate.", "A shell's centre is the mean energy of the middle 80% of its filled states, over all its element's atoms, and its marks are the means around their 10% and 90% points. Its count includes its share of the bonds, so a formally empty shell has one too.", "Energies are from the valence-band top, and states are counted down to −12 eV, or −17 for K 3p, La 5d, Sn 5s, Sn 5p and S 3p. A shell may have gaps between its marks, so its centre is a mean and needn't be a level. Weight in a distant band can pull a mark far out, and the centre too.", "The shares of the highest filled and the lowest empty state are means over any states that are degenerate with them. Those within 0.3 eV can differ, since a flatter band nearby can outweigh that state.", "The rest of the states lies in shells that aren't named, such as most elements' outer s, or in no orbital, as between the atoms. Most metals' empty p shells aren't projected on, so their neighbours' counts and shares take in part of that weight.", "The d shell of La is wide enough to take in part of the neighbours' states, so its weight in the filled states can be too high.", "The f shell of La is empty in the free atom, so its count is mixed in from other states, and its weight in the filled states depends much on the projection.", "r²SCAN puts the empty f levels of La too low, so their share of the lowest empty states can be too high.", "These states are calculated without spin–orbit coupling, which would split Sn 5p.", "The remaining notes are on the crystal's structure and ground state.", "The gap in r²SCAN+rVV10 is typically 20 to 30% too narrow, by our tests."], "structure": {"cell": {"a": 7.158, "b": 12.168, "c": 7.779, "beta": 107.86}, "sites": [["K", "4g", 0, 0.1713, 0], ["La", "4h", 0, 0.3334, 0.5], ["Sn", "2c", 0, 0, 0.5], ["S", "4i", 0.2268, 0, 0.3008], ["S", "8j", 0.2212, 0.1537, 0.7024]], "relaxed_in": "r²SCAN+rVV10", "starting_structure": "a calculated one from the Alexandria database"}, "values": {"filled_shells": {"K 3p": {"electrons_per_atom": 6.0, "centre_eV": -12.59, "lower_mark_eV": -12.7, "upper_mark_eV": -12.4}, "La 5d": {"electrons_per_atom": 1.7, "centre_eV": null, "lower_mark_eV": null, "upper_mark_eV": -0.6}, "La 4f": {"electrons_per_atom": 0.2, "centre_eV": -0.62, "lower_mark_eV": -4.3, "upper_mark_eV": -0.1}, "Sn 5s": {"electrons_per_atom": 1.2, "centre_eV": -7.0, "lower_mark_eV": -11.8, "upper_mark_eV": -5.7}, "Sn 5p": {"electrons_per_atom": 1.9, "centre_eV": null, "lower_mark_eV": null, "upper_mark_eV": -2.4}, "S 3p": {"electrons_per_atom": 4.8, "centre_eV": -1.11, "lower_mark_eV": -3.1, "upper_mark_eV": -0.2}}, "shares_within_0.3_eV_of_the_valence_band_top_percent": {"S 3p": 91, "La 4f": 3, "La 5d": 2, "the rest": 3}, "shares_within_0.3_eV_of_the_conduction_band_bottom_percent": {"S 3p": 31, "La 5d": 30, "Sn 5s": 29, "La 4f": 3, "the rest": 6}, "shares_of_the_highest_filled_state_percent": {"S 3p": 92, "La 4f": 5, "the rest": 2}, "shares_of_the_lowest_empty_state_percent": {"La 5d": 41, "Sn 5s": 27, "S 3p": 26, "La 4f": 1, "the rest": 6}}, "ground_state": {"method": "r²SCAN+rVV10", "program": "our DFT code", "energy_above_hull_meV_per_atom": 96, "magnetic_order": "none"}, "notes_on_the_results": {"notes": ["Part of La 5d lies far down, among the s bands, which pull its lower mark down to −11.0 eV, and can pull its centre too, which comes out at −2.70 eV, so neither is given as a value.", "Part of Sn 5p lies far down, among the s bands, which pull its lower mark down to −11.3 eV, and can pull its centre too, which comes out at −5.00 eV, so neither is given as a value.", "The highest energy at which K 3p holds most of the states is −12.47 eV, and the next band begins 0.30 eV above that."]}, "run_times": {"this_property": ["Our DFT code, r²SCAN+rVV10 single point with density of states (11 atoms, 100 k-points, 800-point k-mesh for the density of states): 65 s on 16 vCPUs (Intel Xeon)."]}}